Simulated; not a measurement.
{"series": "A free film of wurtzite (P6₃mc) GaN with (10-10) faces, 6 layers of cations thick, in a 2×1 cell, at its crystal's own lattice, with n × (NH3 taken up) on each face of the cell", "what_changes": "the number n", "about": "These values are gathered from the members' own records, and the series may have further members that aren't given here. A pair of members is compared in the methods that have both. The methods disagree on it if two put it in opposite orders, each by more than any stated margin, and it's otherwise too close to tell if one is within that margin. Signs are counted likewise. A percentage is null where the mean size is within the margin. Agreement between methods doesn't show that they're right.", "quantities": [{"quantity": "the mean surface energy of its two faces, against free NH3 at 0 K, in J/m²", "methods_and_checks": ["Single points, in VASP unless another code is named, on r²SCAN+rVV10 structures that the learned potential PET-MAD searched, at 0 K with static nuclei. One-shot HSE06 is HSE06's energy and levels on r²SCAN+rVV10's orbitals, without self-consistency. r²SCAN+rVV10's adsorption energies of water, with no vibrations, against 10 heats measured on oxides' powders: 39% off on average (our mark is 25%), and 10 are too large in size; the changes between them are 59% off (mark 50%), and 26 of 33 go the right way. This missed our marks. r²SCAN+rVV10's adsorption energies of water and ammonia, with no vibrations, against 6 from thermal desorption off single faces of TiO2 and MgO: 24% off on average (our mark is 25%), and 5 are too large in size; the changes between them are 40% off (mark 50%), and 6 of 6 go the right way. This met our marks. r²SCAN+rVV10's surface energies with water, against 7 measured on powders: 62% off on average (our mark is 25%), and 0 are too large in size; the changes between them are 92% off (mark 50%), and 13 of 17 go the right way. This missed our marks. A search with twice the effort, from another seed, found a lower form, by over 0.02 J/m², in 3 of 34 films with an ending or moved ions that keep their phase. The largest gain was 0.09 J/m², or 8% of their mean surface energy. The records give the forms so found, but a film with no such start may have missed as much."], "members": [{"member": "n = 1", "r²SCAN+rVV10": 1.031, "r²SCAN": 0.877, "PBEsol": 0.812, "LDA": 0.809, "one-shot HSE06": 0.84}, {"member": "n = 2", "r²SCAN+rVV10": 0.018, "r²SCAN": -0.054, "PBEsol": -0.09, "LDA": -0.283, "one-shot HSE06": -0.027}], "agreement": {"margin": 0.02, "all methods": {"on_each_member's_sign": {"agree": 1, "disagree": 0, "too_close_to_tell": 1}, "on_each_pair's_order": {"agree": 1, "disagree": 0}}, "r²SCAN against r²SCAN+rVV10": {"on_each_member's_sign": {"agree": 1, "disagree": 0, "too_close_to_tell": 1}, "on_each_pair's_order": {"agree": 1, "disagree": 0}, "mean_difference": -0.113, "mean_absolute_difference_as_percent_of_the_mean_size": 21.5, "mean_absolute_difference_in_changes_between_members_as_percent_of_their_mean_size": 8.1}, "PBEsol against r²SCAN+rVV10": {"on_each_member's_sign": {"agree": 1, "disagree": 0, "too_close_to_tell": 1}, "on_each_pair's_order": {"agree": 1, "disagree": 0}, "mean_difference": -0.163, "mean_absolute_difference_as_percent_of_the_mean_size": 31.2, "mean_absolute_difference_in_changes_between_members_as_percent_of_their_mean_size": 11.0}, "LDA against r²SCAN+rVV10": {"on_each_member's_sign": {"agree": 1, "disagree": 0, "too_close_to_tell": 1}, "on_each_pair's_order": {"agree": 1, "disagree": 0}, "mean_difference": -0.261, "mean_absolute_difference_as_percent_of_the_mean_size": 49.9, "mean_absolute_difference_in_changes_between_members_as_percent_of_their_mean_size": 7.8}, "one-shot HSE06 against r²SCAN+rVV10": {"on_each_member's_sign": {"agree": 1, "disagree": 0, "too_close_to_tell": 1}, "on_each_pair's_order": {"agree": 1, "disagree": 0}, "mean_difference": -0.118, "mean_absolute_difference_as_percent_of_the_mean_size": 22.5, "mean_absolute_difference_in_changes_between_members_as_percent_of_their_mean_size": 14.4}}}, {"quantity": "the film's energy over the compound's usual crystal, against free NH3 at 0 K, in meV per cation", "methods_and_checks": ["Single points, in VASP unless another code is named, on r²SCAN+rVV10 structures that the learned potential PET-MAD searched, at 0 K with static nuclei. One-shot HSE06 is HSE06's energy and levels on r²SCAN+rVV10's orbitals, without self-consistency. r²SCAN+rVV10's adsorption energies of water, with no vibrations, against 10 heats measured on oxides' powders: 39% off on average (our mark is 25%), and 10 are too large in size; the changes between them are 59% off (mark 50%), and 26 of 33 go the right way. This missed our marks. r²SCAN+rVV10's adsorption energies of water and ammonia, with no vibrations, against 6 from thermal desorption off single faces of TiO2 and MgO: 24% off on average (our mark is 25%), and 5 are too large in size; the changes between them are 40% off (mark 50%), and 6 of 6 go the right way. This met our marks. r²SCAN+rVV10's surface energies with water, against 7 measured on powders: 62% off on average (our mark is 25%), and 0 are too large in size; the changes between them are 92% off (mark 50%), and 13 of 17 go the right way. This missed our marks. A search with twice the effort, from another seed, found a lower form, by over 0.02 J/m², in 3 of 34 films with an ending or moved ions that keep their phase. The largest gain was 0.09 J/m², or 8% of their mean surface energy. The records give the forms so found, but a film with no such start may have missed as much."], "members": [{"member": "n = 1", "r²SCAN+rVV10": 177.1, "r²SCAN": 150.7, "PBEsol": 139.6, "LDA": 139.0, "one-shot HSE06": 144.3}, {"member": "n = 2", "r²SCAN+rVV10": 3.1, "r²SCAN": -9.4, "PBEsol": -15.4, "LDA": -48.6, "one-shot HSE06": -4.6}], "agreement": {"margin": 3.0, "all methods": {"on_each_member's_sign": {"agree": 1, "disagree": 1}, "on_each_pair's_order": {"agree": 1, "disagree": 0}}, "r²SCAN against r²SCAN+rVV10": {"on_each_member's_sign": {"agree": 1, "disagree": 1}, "on_each_pair's_order": {"agree": 1, "disagree": 0}, "mean_difference": -19.5, "mean_absolute_difference_as_percent_of_the_mean_size": 21.6, "mean_absolute_difference_in_changes_between_members_as_percent_of_their_mean_size": 8.0}, "PBEsol against r²SCAN+rVV10": {"on_each_member's_sign": {"agree": 1, "disagree": 1}, "on_each_pair's_order": {"agree": 1, "disagree": 0}, "mean_difference": -28.0, "mean_absolute_difference_as_percent_of_the_mean_size": 31.1, "mean_absolute_difference_in_changes_between_members_as_percent_of_their_mean_size": 10.9}, "LDA against r²SCAN+rVV10": {"on_each_member's_sign": {"agree": 1, "disagree": 1}, "on_each_pair's_order": {"agree": 1, "disagree": 0}, "mean_difference": -44.9, "mean_absolute_difference_as_percent_of_the_mean_size": 49.8, "mean_absolute_difference_in_changes_between_members_as_percent_of_their_mean_size": 7.8}, "one-shot HSE06 against r²SCAN+rVV10": {"on_each_member's_sign": {"agree": 1, "disagree": 1}, "on_each_pair's_order": {"agree": 1, "disagree": 0}, "mean_difference": -20.2, "mean_absolute_difference_as_percent_of_the_mean_size": 22.5, "mean_absolute_difference_in_changes_between_members_as_percent_of_their_mean_size": 14.4}}}, {"quantity": "the film's gap, in eV", "methods_and_checks": ["Single points, in VASP unless another code is named, on r²SCAN+rVV10 structures that the learned potential PET-MAD searched, at 0 K with static nuclei. One-shot HSE06 is HSE06's energy and levels on r²SCAN+rVV10's orbitals, without self-consistency. The crystals' ionisation energies in HSE06, one-shot or self-consistent, against 9 from photoemission on oxides and GaN: 7% off on average (our mark is 10%), and 3 are too large in size; the changes between them are 71% off (mark 50%), and 24 of 27 go the right way. This missed our marks. A search with twice the effort, from another seed, found a lower form, by over 0.02 J/m², in 3 of 34 films with an ending or moved ions that keep their phase. The largest gain was 0.09 J/m², or 8% of their mean surface energy. The records give the forms so found, but a film with no such start may have missed as much. With hydrogen on the faces, the levels depend on which of several nearly tied arrangements is lowest. In 33 of our first 94 watered films with several forms, those within 0.1 eV of each other differed by over 0.5 eV in the vacuum's step, and by up to 1.9 eV, or 30% of an ionisation energy. One-shot gaps are wider than self-consistent ones by 10% in TiO2, 32% in CeO2, and within 5% of them in our other compounds that had both."], "members": [{"member": "n = 1", "r²SCAN+rVV10": 2.31, "one-shot HSE06": 3.2}, {"member": "n = 2", "r²SCAN+rVV10": 2.6, "one-shot HSE06": 3.54}], "agreement": {"margin": 0.05, "one-shot HSE06 against r²SCAN+rVV10": {"on_each_member's_sign": {"agree": 2, "disagree": 0}, "on_each_pair's_order": {"agree": 1, "disagree": 0}, "mean_difference": 0.915, "mean_absolute_difference_as_percent_of_the_mean_size": 37.3, "mean_absolute_difference_in_changes_between_members_as_percent_of_their_mean_size": 17.2}}}, {"quantity": "the crystal's ionisation energy through the film's faces, as their mean, in eV", "methods_and_checks": ["Single points, in VASP unless another code is named, on r²SCAN+rVV10 structures that the learned potential PET-MAD searched, at 0 K with static nuclei. One-shot HSE06 is HSE06's energy and levels on r²SCAN+rVV10's orbitals, without self-consistency. The crystals' ionisation energies in HSE06, one-shot or self-consistent, against 9 from photoemission on oxides and GaN: 7% off on average (our mark is 10%), and 3 are too large in size; the changes between them are 71% off (mark 50%), and 24 of 27 go the right way. This missed our marks. A search with twice the effort, from another seed, found a lower form, by over 0.02 J/m², in 3 of 34 films with an ending or moved ions that keep their phase. The largest gain was 0.09 J/m², or 8% of their mean surface energy. The records give the forms so found, but a film with no such start may have missed as much. With hydrogen on the faces, the levels depend on which of several nearly tied arrangements is lowest. In 33 of our first 94 watered films with several forms, those within 0.1 eV of each other differed by over 0.5 eV in the vacuum's step, and by up to 1.9 eV, or 30% of an ionisation energy. One-shot gaps are wider than self-consistent ones by 10% in TiO2, 32% in CeO2, and within 5% of them in our other compounds that had both."], "members": [{"member": "n = 1", "r²SCAN+rVV10": 5.4, "one-shot HSE06": 5.94}, {"member": "n = 2", "r²SCAN+rVV10": 5.33, "one-shot HSE06": 5.88}], "agreement": {"margin": 0.05, "one-shot HSE06 against r²SCAN+rVV10": {"on_each_member's_sign": {"agree": 2, "disagree": 0}, "on_each_pair's_order": {"agree": 1, "disagree": 0}, "mean_difference": 0.545, "mean_absolute_difference_as_percent_of_the_mean_size": 10.2, "mean_absolute_difference_in_changes_between_members_as_percent_of_their_mean_size": 14.3}}}, {"quantity": "the energy of the change from the bare film, against free NH3 at 0 K, in eV for each (NH3 taken up)", "methods_and_checks": ["Single points, in VASP unless another code is named, on r²SCAN+rVV10 structures that the learned potential PET-MAD searched, at 0 K with static nuclei. One-shot HSE06 is HSE06's energy and levels on r²SCAN+rVV10's orbitals, without self-consistency. r²SCAN+rVV10's adsorption energies of water, with no vibrations, against 10 heats measured on oxides' powders: 39% off on average (our mark is 25%), and 10 are too large in size; the changes between them are 59% off (mark 50%), and 26 of 33 go the right way. This missed our marks. r²SCAN+rVV10's adsorption energies of water and ammonia, with no vibrations, against 6 from thermal desorption off single faces of TiO2 and MgO: 24% off on average (our mark is 25%), and 5 are too large in size; the changes between them are 40% off (mark 50%), and 6 of 6 go the right way. This met our marks. r²SCAN+rVV10's surface energies with water, against 7 measured on powders: 62% off on average (our mark is 25%), and 0 are too large in size; the changes between them are 92% off (mark 50%), and 13 of 17 go the right way. This missed our marks. A search with twice the effort, from another seed, found a lower form, by over 0.02 J/m², in 3 of 34 films with an ending or moved ions that keep their phase. The largest gain was 0.09 J/m², or 8% of their mean surface energy. The records give the forms so found, but a film with no such start may have missed as much."], "members": [{"member": "n = 1", "r²SCAN+rVV10": -2.196, "r²SCAN": -2.061, "PBEsol": -1.977, "LDA": -2.283, "one-shot HSE06": -1.963}, {"member": "n = 2", "r²SCAN+rVV10": -2.142, "r²SCAN": -1.991, "PBEsol": -1.919, "LDA": -2.267, "one-shot HSE06": -1.875}], "agreement": {"margin": 0.03, "all methods": {"on_each_member's_sign": {"agree": 2, "disagree": 0}, "on_each_pair's_order": {"agree": 0, "disagree": 0, "too_close_to_tell": 1}}, "r²SCAN against r²SCAN+rVV10": {"on_each_member's_sign": {"agree": 2, "disagree": 0}, "on_each_pair's_order": {"agree": 1, "disagree": 0}, "mean_difference": 0.143, "mean_absolute_difference_as_percent_of_the_mean_size": 6.6, "mean_absolute_difference_in_changes_between_members_as_percent_of_their_mean_size": 29.6}, "PBEsol against r²SCAN+rVV10": {"on_each_member's_sign": {"agree": 2, "disagree": 0}, "on_each_pair's_order": {"agree": 1, "disagree": 0}, "mean_difference": 0.221, "mean_absolute_difference_as_percent_of_the_mean_size": 10.2, "mean_absolute_difference_in_changes_between_members_as_percent_of_their_mean_size": 7.4}, "LDA against r²SCAN+rVV10": {"on_each_member's_sign": {"agree": 2, "disagree": 0}, "on_each_pair's_order": {"agree": 0, "disagree": 0, "too_close_to_tell": 1}, "mean_difference": -0.106, "mean_absolute_difference_as_percent_of_the_mean_size": 4.9, "mean_absolute_difference_in_changes_between_members_as_percent_of_their_mean_size": 70.4}, "one-shot HSE06 against r²SCAN+rVV10": {"on_each_member's_sign": {"agree": 2, "disagree": 0}, "on_each_pair's_order": {"agree": 1, "disagree": 0}, "mean_difference": 0.25, "mean_absolute_difference_as_percent_of_the_mean_size": 11.5, "mean_absolute_difference_in_changes_between_members_as_percent_of_their_mean_size": 63.0}}}, {"quantity": "the mean surface stress, in N/m", "methods_and_checks": ["Single points, in VASP unless another code is named, on r²SCAN+rVV10 structures that the learned potential PET-MAD searched, at 0 K with static nuclei. One-shot HSE06 is HSE06's energy and levels on r²SCAN+rVV10's orbitals, without self-consistency. It hasn't been checked against measurements. A search with twice the effort, from another seed, found a lower form, by over 0.02 J/m², in 3 of 34 films with an ending or moved ions that keep their phase. The largest gain was 0.09 J/m², or 8% of their mean surface energy. The records give the forms so found, but a film with no such start may have missed as much."], "members": [{"member": "n = 1", "r²SCAN+rVV10": -0.79}, {"member": "n = 2", "r²SCAN+rVV10": -0.2}]}, {"quantity": "the polar shift in the film's middle, as a percentage of the crystal's", "methods_and_checks": ["Single points, in VASP unless another code is named, on r²SCAN+rVV10 structures that the learned potential PET-MAD searched, at 0 K with static nuclei. One-shot HSE06 is HSE06's energy and levels on r²SCAN+rVV10's orbitals, without self-consistency. It hasn't been checked against measurements. A search with twice the effort, from another seed, found a lower form, by over 0.02 J/m², in 3 of 34 films with an ending or moved ions that keep their phase. The largest gain was 0.09 J/m², or 8% of their mean surface energy. The records give the forms so found, but a film with no such start may have missed as much. With hydrogen on the faces, the levels depend on which of several nearly tied arrangements is lowest. In 33 of our first 94 watered films with several forms, those within 0.1 eV of each other differed by over 0.5 eV in the vacuum's step, and by up to 1.9 eV, or 30% of an ionisation energy."], "members": [{"member": "n = 1", "r²SCAN+rVV10": 100.0}, {"member": "n = 2", "r²SCAN+rVV10": 100.0}]}]}